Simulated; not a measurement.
{"formula": "C21H15BrO", "space_group": "Cc", "property": "electric field gradients and quadrupole couplings", "method": {"name": "r²SCAN+rVV10", "program": "dft", "known_error": "In our tests on 74 crystals, 83 quadrupole couplings of various elements lay typically 10% from the measured ones, and within 25% four times in five, though small ones can be far off."}, "notes": ["The gradients are for atoms at rest. Vzz is the tensor's principal value of largest size. A coupling is the size of eQVzz/h, for the isotope's tabulated quadrupole moment Q (Stone, IAEA, INDC(NDS)-0833, 2021). A site's number counts its element's sites in the structure's order.", "Our tests had no ²H. Where water or a CH₃, NH₃ or NH₄ group turns, a measured coupling is an average, and can be far smaller.", "The remaining notes are on the crystal's structure and ground state.", "In a crystal of molecules, the gap in r²SCAN+rVV10 was typically 35 to 45% narrower than by G₀W₀ in our tests."], "values": {"sites": {"C1": {"Vzz_1e21_V_per_m2": 3.22, "asymmetry": 0.04}, "C2": {"Vzz_1e21_V_per_m2": 3.0, "asymmetry": 0.12}, "C3": {"Vzz_1e21_V_per_m2": 2.91, "asymmetry": 0.12}, "C4": {"Vzz_1e21_V_per_m2": 2.58, "asymmetry": 0.45}, "C5": {"Vzz_1e21_V_per_m2": 2.9, "asymmetry": 0.32}, "C6": {"Vzz_1e21_V_per_m2": 2.93, "asymmetry": 0.11}, "C7": {"Vzz_1e21_V_per_m2": 2.93, "asymmetry": 0.11}, "C8": {"Vzz_1e21_V_per_m2": 3.23, "asymmetry": 0.14}, "C9": {"Vzz_1e21_V_per_m2": 3.03, "asymmetry": 0.12}, "C10": {"Vzz_1e21_V_per_m2": 2.72, "asymmetry": 0.28}, "C11": {"Vzz_1e21_V_per_m2": 3.85, "asymmetry": 0.33}, "C12": {"Vzz_1e21_V_per_m2": 2.43, "asymmetry": 0.44}, "C13": {"Vzz_1e21_V_per_m2": 4.51, "asymmetry": 0.17}, "C14": {"Vzz_1e21_V_per_m2": 2.5, "asymmetry": 0.27}, "C15": {"Vzz_1e21_V_per_m2": 3.47, "asymmetry": 0.07}, "C16": {"Vzz_1e21_V_per_m2": 3.44, "asymmetry": 0.09}, "C17": {"Vzz_1e21_V_per_m2": 2.66, "asymmetry": 0.26}, "C18": {"Vzz_1e21_V_per_m2": 2.48, "asymmetry": 0.28}, "C19": {"Vzz_1e21_V_per_m2": -3.67, "asymmetry": 0.52}, "C20": {"Vzz_1e21_V_per_m2": 3.12, "asymmetry": 0.12}, "C21": {"Vzz_1e21_V_per_m2": 3.12, "asymmetry": 0.11}, "H1": {"Vzz_1e21_V_per_m2": 2.88, "asymmetry": 0.08, "isotope": "2H", "quadrupole_coupling_size_MHz": 0.199, "highest_NQR_line_MHz": 0.153}, "H2": {"Vzz_1e21_V_per_m2": 2.91, "asymmetry": 0.07, "isotope": "2H", "quadrupole_coupling_size_MHz": 0.201, "highest_NQR_line_MHz": 0.154}, "H3": {"Vzz_1e21_V_per_m2": 2.89, "asymmetry": 0.07, "isotope": "2H", "quadrupole_coupling_size_MHz": 0.2, "highest_NQR_line_MHz": 0.154}, "H4": {"Vzz_1e21_V_per_m2": 2.87, "asymmetry": 0.07, "isotope": "2H", "quadrupole_coupling_size_MHz": 0.198, "highest_NQR_line_MHz": 0.152}, "H5": {"Vzz_1e21_V_per_m2": 2.82, "asymmetry": 0.06, "isotope": "2H", "quadrupole_coupling_size_MHz": 0.195, "highest_NQR_line_MHz": 0.149}, "H6": {"Vzz_1e21_V_per_m2": 2.84, "asymmetry": 0.06, "isotope": "2H", "quadrupole_coupling_size_MHz": 0.196, "highest_NQR_line_MHz": 0.15}, "H7": {"Vzz_1e21_V_per_m2": 2.76, "asymmetry": 0.04, "isotope": "2H", "quadrupole_coupling_size_MHz": 0.191, "highest_NQR_line_MHz": 0.145}, "H8": {"Vzz_1e21_V_per_m2": 2.84, "asymmetry": 0.08, "isotope": "2H", "quadrupole_coupling_size_MHz": 0.196, "highest_NQR_line_MHz": 0.151}, "H9": {"Vzz_1e21_V_per_m2": 2.86, "asymmetry": 0.07, "isotope": "2H", "quadrupole_coupling_size_MHz": 0.197, "highest_NQR_line_MHz": 0.152}, "H10": {"Vzz_1e21_V_per_m2": 2.83, "asymmetry": 0.04, "isotope": "2H", "quadrupole_coupling_size_MHz": 0.196, "highest_NQR_line_MHz": 0.149}, "H11": {"Vzz_1e21_V_per_m2": 2.86, "asymmetry": 0.06, "isotope": "2H", "quadrupole_coupling_size_MHz": 0.198, "highest_NQR_line_MHz": 0.151}, "H12": {"Vzz_1e21_V_per_m2": 2.89, "asymmetry": 0.07, "isotope": "2H", "quadrupole_coupling_size_MHz": 0.2, "highest_NQR_line_MHz": 0.153}, "H13": {"Vzz_1e21_V_per_m2": 2.88, "asymmetry": 0.06, "isotope": "2H", "quadrupole_coupling_size_MHz": 0.199, "highest_NQR_line_MHz": 0.152}, "H14": {"Vzz_1e21_V_per_m2": 2.88, "asymmetry": 0.05, "isotope": "2H", "quadrupole_coupling_size_MHz": 0.199, "highest_NQR_line_MHz": 0.152}, "H15": {"Vzz_1e21_V_per_m2": 2.84, "asymmetry": 0.06, "isotope": "2H", "quadrupole_coupling_size_MHz": 0.196, "highest_NQR_line_MHz": 0.15}, "O": {"Vzz_1e21_V_per_m2": -17.5, "asymmetry": 0.17, "isotope": "17O", "quadrupole_coupling_size_MHz": 10.8, "highest_NQR_line_MHz": 3.22}, "Br": {"Vzz_1e21_V_per_m2": 72.6, "asymmetry": 0.12, "Vzz_axis": "towards a neighbouring C", "isotope": "79Br", "quadrupole_coupling_size_MHz": 542, "highest_NQR_line_MHz": 271}}}, "structure": {"cell": {"a": 36.859, "b": 6.976, "c": 5.92, "beta": 92.23}, "sites": [["C", "4a", 0, 0.1622, 0], ["C", "4a", 0.014, 0.3363, 0.5915], ["C", "4a", 0.0351, 0.1666, 0.9233], ["C", "4a", 0.043, 0.2515, 0.716], ["C", "4a", 0.0802, 0.2521, 0.6312], ["C", "4a", 0.0872, 0.3245, 0.4163], ["C", "4a", 0.11, 0.1805, 0.7608], ["C", "4a", 0.122, 0.3277, 0.3369], ["C", "4a", 0.1448, 0.1846, 0.6823], ["C", "4a", 0.1517, 0.2585, 0.4675], ["C", "4a", 0.1872, 0.2594, 0.3714], ["C", "4a", 0.2192, 0.2161, 0.4762], ["C", "4a", 0.2525, 0.2143, 0.347], ["C", "4a", 0.288, 0.2291, 0.4743], ["C", "4a", 0.2907, 0.3067, 0.6916], ["C", "4a", 0.3195, 0.1733, 0.3682], ["C", "4a", 0.3244, 0.331, 0.8009], ["C", "4a", 0.3534, 0.1936, 0.4764], ["C", "4a", 0.3552, 0.2732, 0.6921], ["C", "4a", 0.4716, 0.2565, 0.3716], ["C", "4a", 0.479, 0.1674, 0.1686], ["H", "4a", 0.0185, 0.4078, 0.4328], ["H", "4a", 0.0565, 0.1003, 0.0265], ["H", "4a", 0.0653, 0.3791, 0.3077], ["H", "4a", 0.1062, 0.12, 0.9265], ["H", "4a", 0.1265, 0.3853, 0.1701], ["H", "4a", 0.1669, 0.1269, 0.7878], ["H", "4a", 0.1878, 0.2987, 0.1934], ["H", "4a", 0.2213, 0.1817, 0.6548], ["H", "4a", 0.2668, 0.3505, 0.7785], ["H", "4a", 0.3171, 0.1126, 0.1998], ["H", "4a", 0.3265, 0.393, 0.9683], ["H", "4a", 0.3777, 0.1483, 0.3949], ["H", "4a", 0.4442, 0.2614, 0.431], ["H", "4a", 0.4575, 0.0978, 0.0693], ["H", "4a", 0.4949, 0.406, 0.6601], ["O", "4a", 0.2516, 0.2033, 0.1394], ["Br", "4a", 0.401, 0.3013, 0.8467]], "relaxed_in": "r²SCAN+rVV10", "starting_structure": "a measured one from the Crystallography Open Database"}, "ground_state": {"method": "r²SCAN+rVV10", "program": "dft", "energy_above_hull_meV_per_atom": 193, "magnetic_order": "none"}, "notes_on_the_results": {"notes": ["Among the atoms of Br, Vzz lies along 2 different directions.", "By Löwdin's projections, Br's p orbital along the axis of Vzz holds 1.21 electrons, and the two across it 1.94 each on average. These counts move charge from anions to cations, so they compare only between sites with like neighbours, and to about 0.03 electron. In our tests such counts followed large changes of a gradient, but not always those of about 10%.", "The remaining notes are on the crystal's structure and ground state.", "Its volume ends 9% smaller than in the measured structure from which it began. The calculation leaves out thermal and zero-point expansion."]}, "run_times": {"this_property": ["r²SCAN+rVV10 single point with electric field gradients (76 atoms, 63 k-points): 39 s on 16 vCPUs (Intel Xeon).", "r²SCAN+rVV10 single point (76 atoms, 63 k-points): 45 s on 16 vCPUs (AMD EPYC).", "Together these used 22 vCPU-minutes."]}}